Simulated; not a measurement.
{"formula": "Y8NiGa2", "space_group": "C2/m", "property": "magnetic moments under pressure", "method": {"name": "r²SCAN, from cells of slightly less and more volume with the shape and atoms relaxed, at 0 K", "program": "dft", "known_error": "In our tests of r²SCAN on three strongly magnetic metals, the net moment's fall with pressure was within 12% of the measured one in two of them, but three times too small in YFe₂, and in 29 crystals whose d ln m/d ln V was 1 or more, another meta-GGA found no magnetic order in half, and typically differed by a factor of two in the rest."}, "caution": "The crystal's structure or ground state is in some doubt; see the notes after the results.", "values": {"log_moment_slope_with_log_volume": 5.56, "hydrostatic_bulk_modulus_GPa": 52.0}, "structure": {"cell": {"a": 18.564, "b": 4.913, "c": 6.59, "beta": 103.48}, "sites": [["Y", "4i", 0.089, 0, 0.4532], ["Y", "4i", 0.1531, 0, 0.9827], ["Y", "4i", 0.2896, 0, 0.6754], ["Y", "4i", 0.4756, 0, 0.2111], ["Ni", "2a", 0, 0, 0], ["Ga", "4i", 0.3148, 0, 0.2453]], "relaxed_in": "r²SCAN", "starting_structure": "a calculated one from the Alexandria database"}, "ground_state": {"method": "r²SCAN", "program": "dft", "energy_above_hull_meV_per_atom": 84, "magnetic_order": "antiferromagnetic"}, "notes_on_the_results": {"notes": ["With 2% less and more volume (steps of 0.02 in ln V), and the shape and atoms relaxed, in the same magnetic order, the pressure changes by +1.07 and −1.01 GPa, which is a bulk modulus of 52.0 GPa. Each 1% of volume changes a by 0.36%, b by 0.27% and c by 0.33%, and the angles too.", "The integral of the spin density's size, which is 0.17 μB per atom, changes by −11.78% when squeezed and by +10.46% when stretched, so d ln m/d ln V is 5.56.", "The remaining notes are on the crystal's structure and ground state.", "DFT often gives a metal weak moments that the real one lacks, so this one's may not be real."]}, "run_times": {"this_property": ["r²SCAN relaxation in a fixed cell, 9 runs (22 atoms, 180 k-points, spin-polarised): from 2.7 min (2 steps) to 6.4 min (5 steps) on 16 vCPUs (Intel Xeon), summing to 40 min."]}}